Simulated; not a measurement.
{"material": "amorphous In₇₄Ga₁₄Zn₁₂ oxide", "family": "amorphous oxide semiconductors", "design": {"base": "In", "second": "Zn", "second_percent": 12, "third": "Ga", "third_percent": 14, "fourth": null, "fourth_percent": 0}, "nominal_atomic_percent": {"Ga": 5.74, "In": 30.33, "O": 59.02, "Zn": 4.92}, "method": "One cell of this glass, which learned potentials quenched from the melt and DFT then relaxed. One cell's values scatter about the glass's. Springs kept the hot anions from pairing. So fast a quench leaves more disorder than a real glass has, and the composition may really crystallise or unmix. VASP then calculated the cells in r²SCAN+rVV10 at one k-point, without spin. A cell counts as relaxed if no force is over 0.15 eV/Å. A learned potential proposes how the ions follow a strain or a field, and directions in which it slides are pinned. That can leave one cell's modulus a fifth too high. The moduli are Voigt's averages, an upper bound. Neighbours are counted within 1.32 times the cation's usual distance to its three nearest anions, and their means are over the cations. The mean bond length averages each kind of bond's median. The formation energy is from the elements' crystals and molecules, whose runs had their own cutoff and k-meshes, with no correction. The electrons' responses are plain r²SCAN's. ε∞ is from our DFT code, by perturbation theory on a 3×3×3 mesh, with the cells as VASP had relaxed them. The ions' part of κ is VASP's, with Born charges from a finite field at one k-point. The spectrum is VASP's, of independent electrons on a 3×3×3 mesh, with the empty bands raised by HSE06's shift. Tauc's line is fitted where α is 30,000 to 200,000 per cm, and no gap is given where it ends well below the cells' lowest transitions. The index is at 633 nm, from our DFT code's ε∞, with that spectrum's dispersion.", "check_against_measurements": {"summary": "Against measurements on dense films and bulk glasses of oxides and oxynitrides, this method's mean error, and its root-mean-square error in a change, were: density 1% low and 5% (45 cases); Young's modulus 18% low and 21% (29 cases); index 1% high and 3% (34 cases); dielectric constant κ 3% low and 37% (76 cases); Tauc gap 13% low and 23% (31 cases, and 1 with no value). Over amorphous materials of all sorts, they were 1% high and 2% for 50 bond lengths, and 1% high and 13% for 53 coordination numbers. No formation energy or thermal conductivity was compared. Those cases had ε∞ from VASP's finite field at one k-point, so the index and κ with our DFT code's ε∞ haven't been compared with measurements.", "properties": {"density": {"bar": "met", "least_change_taken_as_resolved": "12%"}, "Young's modulus": {"bar": "missed, with an error in a change of 21% (23% among films), against a bar of 11% and 64% for predicting no change", "least_change_taken_as_resolved": "26%"}, "refractive index": {"bar": "missed, with an error in a change of 4.1% among films, against a bar of 3.5% and 19% for predicting no change", "least_change_taken_as_resolved": "7%"}, "dielectric constant κ": {"bar": "missed, with an error in a change of 37% (45% among films), against a bar of 15% and 90% for predicting no change", "least_change_taken_as_resolved": "57%"}, "mean bond length": {"bar": "missed, with an error in a change of 2.7% among films, against a bar of 2% and 22% for predicting no change", "least_change_taken_as_resolved": "4%"}, "mean coordination number": {"bar": "missed, with an error in a change of 13% (15% among films), against a bar of 10% and 69% for predicting no change", "least_change_taken_as_resolved": "17%"}}}, "atoms_in_the_cell": {"Ga": 6, "In": 30, "O": 59, "Zn": 5}, "density_g_per_cm3": 6.654, "youngs_modulus_gpa": 114.742, "mean_coordination": 5.463, "mean_bond_length_angstrom": 2.126, "formation_energy_ev_per_atom": -1.778, "static_dielectric_constant": 15.307, "refractive_index": 2.178, "bulk_modulus_gpa": 101.251, "shear_modulus_gpa": 43.757, "electronic_dielectric_constant": 4.455, "hse06_gap_between_levels_at_gamma_ev": 2.119, "failures": [], "structure_from_the_learned_potential": {"cubic_cell_side_angstrom": 10.894, "positions_angstrom": {"Ga": [[0.664, 0.954, 7.831], [2.308, 6.702, 1.067], [4.494, 8.594, 10.789], [3.392, 6.185, 6.194], [1.609, 8.707, 3.638], [10.513, 4.581, 1.781]], "In": [[10.229, 1.646, 0.053], [8.314, 5.58, 7.346], [0.25, 6.694, 9.852], [7.948, 8.379, 6.129], [5.577, 3.407, 7.553], [3.027, 1.35, 5.524], [1.761, 10.162, 10.39], [4.382, 10.852, 2.63], [9.869, 0.36, 5.331], [10.23, 3.414, 8.299], [9.93, 9.466, 1.367], [7.652, 0.85, 8.215], [7.747, 7.813, 10.268], [2.143, 3.435, 0.445], [2.477, 5.023, 3.664], [2.191, 9.395, 6.958], [6.268, 5.764, 4.593], [1.392, 1.274, 2.733], [2.492, 3.805, 8.21], [5.318, 6.664, 8.286], [6.458, 8.341, 2.751], [4.88, 1.947, 0.092], [5.115, 5.328, 0.885], [7.798, 4.156, 10.307], [0.335, 3.425, 5.144], [7.716, 2.178, 2.367], [9.863, 6.866, 3.813], [0.583, 6.718, 6.706], [6.244, 0.518, 5.221], [9.732, 9.342, 8.508]], "O": [[1.19, 0.23, 6.072], [7.964, 10.166, 9.553], [1.031, 2.731, 7.098], [8.979, 3.591, 1.157], [4.104, 5.1, 7.559], [5.808, 8.164, 9.567], [6.006, 6.271, 2.583], [8.675, 2.396, 9.486], [3.884, 6.798, 10.893], [9.601, 6.639, 5.886], [3.777, 2.368, 7.219], [4.023, 10.503, 6.526], [3.214, 4.83, 1.722], [10.795, 0.029, 9.419], [6.865, 10.109, 6.736], [7.487, 3.983, 3.528], [0.532, 2.859, 1.58], [9.481, 6.185, 1.921], [6.855, 2.023, 6.651], [5.696, 1.502, 9.1], [1.621, 8.102, 5.39], [0.614, 0.006, 1.116], [2.226, 0.099, 8.466], [6.868, 4.606, 6.141], [4.813, 9.022, 1.643], [3.669, 3.524, 9.981], [5.61, 9.583, 4.196], [7.817, 8.935, 1.28], [8.009, 1.227, 4.312], [0.924, 5.4, 0.539], [9.516, 3.92, 6.341], [6.127, 7.238, 6.352], [6.164, 3.509, 0.722], [6.576, 4.901, 8.697], [10.648, 1.696, 4.024], [10.646, 8.768, 3.222], [0.674, 8.235, 8.169], [9.691, 1.201, 7.289], [3.855, 10.2, 10.226], [1.531, 8.124, 0.105], [9.395, 5.178, 9.169], [2.158, 7.119, 2.845], [7.803, 7.478, 4.174], [7.129, 6.009, 0.245], [8.898, 0.648, 1.312], [0.78, 2.678, 9.716], [2.194, 2.844, 4.193], [2.411, 10.376, 3.43], [1.806, 5.276, 5.756], [3.646, 7.739, 7.182], [4.662, 1.354, 4.196], [3.187, 1.535, 1.342], [8.336, 7.597, 8.153], [4.195, 5.736, 4.645], [9.68, 9.479, 6.327], [0.225, 4.929, 3.578], [6.11, 0.834, 1.502], [1.056, 5.406, 8.363], [9.803, 8.23, 10.46]], "Zn": [[7.765, 5.341, 2.081], [5.106, 8.939, 6.1], [7.964, 3.114, 5.312], [4.183, 0.473, 8.353], [7.334, 10.702, 0.406]]}}, "structure_relaxed_by_dft": {"cubic_cell_side_angstrom": 10.861, "positions_angstrom": {"Ga": [[0.649, 0.949, 7.79], [2.338, 6.683, 1.045], [4.478, 8.594, 10.741], [3.374, 6.17, 6.188], [1.599, 8.689, 3.629], [10.481, 4.589, 1.764]], "In": [[10.205, 1.646, 0.053], [8.252, 5.565, 7.334], [0.249, 6.696, 9.822], [7.918, 8.339, 6.111], [5.555, 3.387, 7.53], [3.017, 1.342, 5.497], [1.77, 10.162, 10.372], [4.364, 10.811, 2.626], [9.836, 0.321, 5.281], [10.252, 3.48, 8.304], [9.871, 9.459, 1.379], [7.65, 0.858, 8.18], [7.742, 7.783, 10.241], [2.152, 3.429, 0.456], [2.466, 5.022, 3.655], [2.186, 9.359, 6.939], [6.249, 5.708, 4.565], [1.383, 1.288, 2.728], [2.49, 3.775, 8.206], [5.268, 6.635, 8.318], [6.406, 8.289, 2.736], [4.863, 1.9, 0.081], [5.105, 5.276, 0.853], [7.776, 4.13, 10.279], [0.322, 3.422, 5.133], [7.657, 2.183, 2.35], [9.827, 6.856, 3.794], [0.551, 6.69, 6.68], [6.222, 0.501, 5.203], [9.708, 9.332, 8.473]], "O": [[1.189, 0.213, 6.032], [7.956, 10.148, 9.518], [1.027, 2.714, 7.074], [8.941, 3.601, 1.16], [4.075, 5.075, 7.553], [5.809, 8.182, 9.527], [5.958, 6.226, 2.561], [8.693, 2.406, 9.44], [3.904, 6.761, 10.795], [9.543, 6.598, 5.859], [3.76, 2.35, 7.199], [4.023, 10.469, 6.5], [3.21, 4.832, 1.713], [10.764, 0.052, 9.403], [6.866, 10.072, 6.72], [7.47, 3.977, 3.53], [0.519, 2.862, 1.567], [9.458, 6.208, 1.888], [6.827, 2.004, 6.619], [5.708, 1.515, 9.061], [1.624, 8.057, 5.376], [0.61, 0.009, 1.129], [2.223, 0.087, 8.436], [6.83, 4.57, 6.132], [4.74, 8.964, 1.652], [3.705, 3.531, 9.971], [5.579, 9.536, 4.189], [7.769, 8.906, 1.28], [7.981, 1.193, 4.27], [0.934, 5.398, 0.521], [9.482, 3.909, 6.351], [6.115, 7.179, 6.37], [6.163, 3.451, 0.747], [6.541, 4.873, 8.692], [10.605, 1.7, 4.011], [10.594, 8.78, 3.238], [0.671, 8.203, 8.142], [9.646, 1.144, 7.236], [3.884, 10.252, 10.22], [1.593, 8.119, 0.066], [9.355, 5.202, 9.172], [2.144, 7.103, 2.826], [7.76, 7.439, 4.153], [7.094, 5.986, 0.229], [8.854, 0.66, 1.306], [0.835, 2.68, 9.69], [2.188, 2.845, 4.173], [2.406, 10.358, 3.431], [1.783, 5.249, 5.747], [3.626, 7.72, 7.198], [4.653, 1.365, 4.173], [3.157, 1.535, 1.335], [8.332, 7.578, 8.138], [4.18, 5.72, 4.637], [9.675, 9.406, 6.283], [0.213, 4.93, 3.568], [6.071, 0.805, 1.504], [1.027, 5.362, 8.34], [9.795, 8.234, 10.446]], "Zn": [[7.75, 5.337, 2.07], [5.096, 8.886, 6.098], [7.951, 3.085, 5.306], [4.19, 0.472, 8.317], [7.297, 10.666, 0.392]]}}, "run_times": ["r²SCAN response to a field in our DFT code, 4 runs (100 atoms): 28 to 32 s each on one H100."]}